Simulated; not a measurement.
{"formula": "CsZn4SbO7", "space_group": "P6_3mc", "property": "electric field gradients and quadrupole couplings", "method": {"name": "r²SCAN", "program": "dft", "known_error": "In our tests on 74 crystals, 83 quadrupole couplings of various elements lay typically 10% from the measured ones, and within 25% four times in five, though small ones can be far off."}, "notes": ["The gradients are for atoms at rest. Vzz is the tensor's principal value of largest size. A coupling is the size of eQVzz/h, for the isotope's tabulated quadrupole moment Q (Stone, IAEA, INDC(NDS)-0833, 2021). A site's number counts its element's sites in the structure's order.", "Spin–orbit coupling is left out, which can move the gradients at and beside Sb. In our tests it moved some heavy elements' by next to nothing, and Bi's in Bi₂Se₃ by over half.", "The remaining notes are on the crystal's structure and ground state.", "The gap of an oxide of Zn, Cd, In or tetravalent Sn in r²SCAN is often half the real one."], "caution": "Some of these results are doubtful; see the notes after them.", "structure": {"cell": {"a": 6.185, "c": 10.048}, "sites": [["Cs", "2b", "1/3", "2/3", 0], ["Zn", "2a", 0, 0, 0.0695], ["Zn", "6c", 0.1732, 0.8268, 0.3152], ["Sb", "2b", "1/3", "2/3", 0.6271], ["O", "2a", 0, 0, 0.2642], ["O", "6c", 0.1787, 0.8213, 0.5111], ["O", "6c", 0.4882, 0.5118, 0.7416]], "relaxed_in": "r²SCAN", "starting_structure": "a guess, made by putting other elements into another crystal's structure, and relaxing or resizing it with learned potentials"}, "values": {"sites": {"Cs": {"Vzz_1e21_V_per_m2": -0.107, "asymmetry": 0.0, "isotope": "133Cs", "quadrupole_coupling_size_MHz": 0.0089, "highest_NQR_line_MHz": 0.0019}, "Zn1": {"Vzz_1e21_V_per_m2": 0.6, "asymmetry": 0.0, "isotope": "67Zn", "quadrupole_coupling_size_MHz": 1.77, "highest_NQR_line_MHz": 0.53}, "Zn2": {"Vzz_1e21_V_per_m2": 1.71, "asymmetry": 0.17, "isotope": "67Zn", "quadrupole_coupling_size_MHz": 5.06, "highest_NQR_line_MHz": 1.51}, "Sb": {"Vzz_1e21_V_per_m2": 0.58, "asymmetry": 0.0, "Vzz_axis": "along c", "isotope": "121Sb", "quadrupole_coupling_size_MHz": 7.56, "highest_NQR_line_MHz": 2.27}, "O1": {"Vzz_1e21_V_per_m2": 0.63, "asymmetry": 0.0, "isotope": "17O", "quadrupole_coupling_size_MHz": 0.389, "highest_NQR_line_MHz": 0.117}, "O2": {"Vzz_1e21_V_per_m2": -10.3, "asymmetry": 0.85, "isotope": "17O", "quadrupole_coupling_size_MHz": 6.35, "highest_NQR_line_MHz": 1.72}, "O3": {"Vzz_1e21_V_per_m2": 11.0, "asymmetry": 0.78, "isotope": "17O", "quadrupole_coupling_size_MHz": 6.8, "highest_NQR_line_MHz": 1.86}}}, "ground_state": {"method": "r²SCAN", "program": "dft", "energy_above_hull_meV_per_atom": 0, "magnetic_order": "none"}, "notes_on_the_results": {"notes": ["By Löwdin's projections, Sb's p orbital along the axis of Vzz holds 0.58 electrons, and the two across it 0.58 each on average. These counts move charge from anions to cations, so they compare only between sites with like neighbours, and to about 0.03 electron. In our tests an imbalance of under 0.2 electron followed the gradient poorly.", "Where the asymmetry is near 1, Vzz's sign and axis say little."]}, "run_times": {"this_property": ["r²SCAN single point with electric field gradients (26 atoms, 144 k-points): 53 s on 4 vCPUs (Intel Xeon).", "r²SCAN single point (26 atoms, 144 k-points): 75 s on 4 vCPUs (Intel Xeon).", "Together these used 8.5 vCPU-minutes."]}}